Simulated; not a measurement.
{"step": "SiCH3* + H* → CH4* + Si*", "face": "Mo₃Si(110)", "about": "Part of a network of reactions for the thermal atomic layer deposition of Mo3Si on itself. The slab was cut from the crystal at rev-vdW-DF2's lattice (a = 4.891 Å), and is 6.7 Å thick, with its lowest 44% of atoms held and Si outermost. In rev-vdW-DF2 it had the lowest surface energy of 15 endings of 5 low-index faces that aren't polar, each in its smallest cell, at chemical potentials midway between those of the film's equilibria with its two neighbouring solids. In rev-vdW-DF2's tests of this slab with Cl, CO and an adatom, a finer k-mesh than the energies' moved an energy of adsorption by up to 0.008 eV (0.5%), a wider cell (where the site was the same) by 0.005 eV (0.3%), and more held layers by 0.05 eV (3.1%), where the percentages are of those energies' mean size.", "method": "Plane-wave PAW DFT in our DFT code. rev-vdW-DF2 made the structures and vibrations, from starts that learned potentials proposed, and r²SCAN+rVV10, optB88-vdW and RPBE are single points on those structures. optB88-vdW is close kin to rev-vdW-DF2, so their agreement shows little, and RPBE has no dispersion, so it binds large fragments too weakly. A star marks what is adsorbed. Each fragment is alone in its cell on a clean face, where a film that grows is crowded and rough. Energies are electronic, with no zero-point energy unless they say so. The slab is Mo48Si24, with its lowest 32 atoms held, in a cell of 1.35 nm² by 25 Å, with a dipole correction. Its k-mesh is 2×2 shifted for structures and 3×3 shifted for energies, which are extrapolated from a Gaussian smearing of 0.2 eV. Each energy had a search for lower electronic states. rev-vdW-DF2's also tested for a magnet, and the other methods have spin only where it found one. Wavenumbers are with the slab held still, so by the reduced mass the stretch of a bond to one of its atoms is too low, by up to about half where that atom is much the lighter. Reactants and products are each at their lowest found, and apart, from runs that aren't among those timed here. Atoms count as bonded within 1.22 times the sum of their covalent radii plus 0.1 Å, and hollows of different stacking aren't told apart.", "search": "The learned potential PET-MAD began 18 scans and 40 guesses with the bonds half made, and refined the lowest, which it also tried at 24 other places. Another learned potential climbed from 32 copies of the lowest tops. DFT tried 4 of the lowest paths, and a lower one may exist. Moves between sites and conformers are taken to be faster than the step. One calculator jumped between all these structures, which is the likely cause of any warning on its trajectory's energy.", "known_errors": ["Against 15 barriers of small molecules on Ru, Rh, Ir and NiAl, derived from measurements (three are those of functionals that match molecular beams, one of them RPBE), the mean absolute error was 0.41 eV (46% of the mean size) in rev-vdW-DF2, 0.50 (55%) in r²SCAN+rVV10, 0.35 (39%) in optB88-vdW and 0.16 (18%) in RPBE. On average rev-vdW-DF2 put the 7 from the gas 0.56 eV (77%) too low, the 5 splittings on the surface 0.29 eV (31%) too low and the 3 recombinations 0.28 eV (22%) too high. In rev-vdW-DF2, 29 differences between them of over 0.2 eV (0.87 on average) were 58% off, and 86% had the right sign. So rev-vdW-DF2 missed our pass mark (0.2 eV and 25%, with differences under 50% off and 85% right in sign). RPBE met it. Trends between faces are barely tested. No measured case had a halogen, a precursor or a large ligand, or was on Mo or a silicide.", "A random 162 steps were searched again on PET-MAD alone, about three times as hard and from another seed. In rev-vdW-DF2 its top was over 0.1 eV lower (about 14% of a typical barrier) in 24, and that much higher in 11. Only 10 of the lower ones were converged saddles that lead to the products, and those were at most 0.5 eV lower.", "As a test of the program alone, VASP made r²SCAN+rVV10 single points on the same structures for 1099 steps of smaller fragments without spin. Its barriers differed from our DFT code's by a mean 0.004 eV (0.6% of their mean size), and by at most 0.03."], "outcome": "The top is a saddle that was converged on DFT's forces, with a negative curvature along its mode. DFT relaxations from its two sides gave the structures before and after it. Those could stop at 0.05 eV/Å, so either may be a shelf and no true minimum.", "top_above_the_reactants_eV": {"rev-vdW-DF2": 1.78, "r²SCAN+rVV10": 1.94, "optB88-vdW": 1.83, "RPBE": 1.83, "range": "0.16 eV, 9% of their mean size (0.16 eV without RPBE)"}, "reaction_energy_eV": {"rev-vdW-DF2": -0.1, "r²SCAN+rVV10": -0.01, "optB88-vdW": -0.14, "RPBE": -0.19, "range": "0.18 eV, 164% of their mean size (0.13 eV without RPBE)", "signs": "too near zero to tell"}, "rates": {"about": "By transition-state theory, at kT/h over the highest in free energy of the top and the two sides, with no tunnelling, diffusion or count of equivalent paths. Where two fragments meet, a constant is per site, and is to be multiplied by both coverages. The adsorbate's atoms vibrate harmonically on a rigid slab, with imaginary modes and those under 50 cm⁻¹ raised to that, which understates the entropy of what is loosely bound.", "°C": [200, 300, 400], "forward": {"rev-vdW-DF2_zero_point_change_to_the_top_eV": -0.09, "rev-vdW-DF2_prefactor_over_the_top_at_300_°C_per_s": "5.1e+12", "log10_rate_constant_per_s": {"rev-vdW-DF2": [-5.4, -2.2, 0.1], "r²SCAN+rVV10": [-7.1, -3.5, -1.1], "optB88-vdW": [-5.9, -2.6, -0.3], "RPBE": [-5.9, -2.6, -0.2], "range": [1.7, 1.3, 1.2], "range_without_RPBE": [1.7, 1.3, 1.2]}}, "backward": {"rev-vdW-DF2_zero_point_change_to_the_top_eV": -0.13, "rev-vdW-DF2_prefactor_over_the_top_at_300_°C_per_s": "1.4e+10", "log10_rate_constant_per_s": {"rev-vdW-DF2": [-8.4, -5.2, -2.9], "r²SCAN+rVV10": [-9.1, -5.8, -3.4], "optB88-vdW": [-9.3, -6.0, -3.6], "RPBE": [-9.9, -6.4, -4.0], "range": [1.5, 1.2, 1.1], "range_without_RPBE": [0.9, 0.8, 0.7]}}}, "in_rev-vdW-DF2": {"apart": {"SiCH3*": "Si to 2 Mo and 2 Si", "H*": "H to 3 Mo", "CH4*": "no bond to the slab", "Si*": "Si to 3 Mo and 1 Si"}, "along_the_path": {"before": {"eV_against_the_top_on_the_structures_mesh": -1.62, "parting_C1–Si5_Å": 1.89, "forming_C1–H6_Å": 3.12, "bonded": "Si to 3 Mo and 3 Si; H to 1 Si"}, "top": {"eV_against_the_top_on_the_structures_mesh": 0.0, "parting_C1–Si5_Å": 2.23, "forming_C1–H6_Å": 1.48, "bonded": "Si to 3 Mo and 2 Si; H to 1 Si"}, "after": {"eV_against_the_top_on_the_structures_mesh": -1.86, "parting_C1–Si5_Å": 3.95, "forming_C1–H6_Å": 1.1, "bonded": "Si to 3 Mo and 1 Si"}}, "at_the_top": {"bonds_to_the_slab_Å": {"Si5–Si(s)": [2.44, 2.65], "Si5–Mo(s)": [2.52, 2.71, 3.04], "H6–Si(s)": [1.78]}, "own_bonds_Å": {"C1–H2": 1.1, "C1–H3": 1.1, "C1–H4": 1.1, "C1–Si5": 2.23, "Si5–H6": 1.89}, "bader_charge_e": -0.1, "bader_charges_e": {"C1": -0.36, "H2": 0.04, "H3": 0.04, "H4": 0.05, "Si5": 0.28, "H6": -0.15}, "work_function_eV": {"clean": 4.7, "with_it": 4.41}, "d_band_centre_of_the_bonded_atoms_when_clean_eV": -0.36, "largest_move_of_a_slab_atom_Å": 0.1, "wavenumbers_cm-1": "1272i 92 118 145 186 233 269 387 488 741 923 1090 1313 1380 1430 2922 2994 3051", "structure_Å": "C1 0.00 0.00 2.66; H2 0.41 0.76 3.34; H3 -1.09 0.09 2.56; H4 0.21 -1.00 3.06; Si5 1.38 -0.40 0.95; H6 0.08 0.87 1.46; Mo(s) 2.43 -1.71 -1.58; Mo(s) 0.40 -0.31 -1.57; Mo(s) 2.84 0.98 -0.57; Si(s) 0.44 1.91 0.07; Si(s) 0.39 -2.46 0.09"}}, "run_times": ["a search for a fragment's poses with the learned potential PET-MAD (77 atoms): 124 s on 16 vCPUs (AMD EPYC).", "a search for a step's saddles with the learned potential PET-MAD (78 atoms): 2,147 s on 16 vCPUs (AMD EPYC).", "rev-vdW-DF2 search for a saddle and its ends in our DFT code, with the learned potential PET-MAD choosing the steps, 2 runs (78 atoms): 693 to 1,189 s each on 16 vCPUs (AMD EPYC).", "rev-vdW-DF2 relaxation of a slab in our DFT code (72 atoms): 31 s on 16 vCPUs (AMD EPYC).", "rev-vdW-DF2 single point on a slab in our DFT code, with a search for lower electronic states, 3 runs (72 to 78 atoms): 15 to 383 s each on 16 vCPUs (AMD EPYC).", "r²SCAN+rVV10 single point on a slab in our DFT code, with a search for lower electronic states, 2 runs (72 to 78 atoms): 108 to 218 s each on 16 vCPUs (AMD EPYC).", "optB88-vdW single point on a slab in our DFT code, with a search for lower electronic states, 2 runs (72 to 78 atoms): 43 to 59 s each on 16 vCPUs (AMD EPYC).", "RPBE single point on a slab in our DFT code, with a search for lower electronic states, 2 runs (72 to 78 atoms): 35 to 74 s each on 16 vCPUs (AMD EPYC, Intel Xeon).", "searches for saddles and their ends with a learned potential, and not DFT (78 atoms): 10 s on one shared H100.", "rev-vdW-DF2 force constants of an adsorbate by finite differences in our DFT code (78 atoms): 886 s on 16 vCPUs (AMD EPYC)."]}